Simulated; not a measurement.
{"formula": "AgPdS4", "space_group": "P2/c", "property": "relaxed structure and formation energy", "method": {"name": "r²SCAN", "program": "dft", "known_error": "On compounds other than oxides and halides in our tests, it missed measured formation enthalpies by 0.06 eV per atom and volumes by 1.6% on average. Its competing phases and elements may have used any of our builds. Put on one zero, their energies agreed within 0.13 meV per atom in nine of ten, but about one magnetic run in fifty ended in another state."}, "notes": ["A learned potential took the relaxation's first steps, and DFT finished it. No distortion of lower symmetry was looked for, except any that an order of spins or orbitals brings, so the crystal may be unstable against one.", "The hull is built from a list of measured and predicted phases of these elements, in the same method. Most of those were relaxed by a learned potential and then loosely by DFT, which in a few left the potential's cell as it was.", "In our tests the cohesive energies of 22 transition metals missed by 0.4 eV per atom on average, and a compound carries its elements' errors in proportion.", "The states at the Fermi level are averaged over about 0.1 eV.", "A label such as S1 counts that element's sites, in the structure's order.", "Our list of phases has no other structure of this formula, so none was compared."], "values": {"formation_energy_eV_per_atom": -0.13, "energy_above_hull_meV_per_atom": 82, "cohesive_energy_eV_per_atom": 3.26, "band_gap_eV": 0.0, "states_at_fermi_level_per_eV_per_atom": 0.63, "unenhanced_sommerfeld_coefficient_mJ_per_K2_per_mol_of_atoms": 1.49, "density_g_per_cm3": 4.74, "volume_Å3_per_atom": 19.99, "magnetic_order": "none", "dimensions_of_bonding": 3, "is_polar": false, "nearest_neighbours_Å": {"S–S": 2.05, "Pd–S": 2.33, "Ag–S": 2.53}, "neighbours": {"Ag": "6 S (2 at 2.53, 2 at 2.68 and 2 at 2.88 Å) [AgS₆ octahedron, uneven bonds, angles 72 to 109°]", "Pd": "6 S (2 at 2.33, 2 at 2.34 and 2 at 3.25 Å) [PdS₄ square, angles 86 to 94°; 4 more S at 3.56 to 3.65 Å]", "S1": "1 S at 2.05 Å, 1 Pd at 2.34 Å (S–S–Pd 112°) and 2 Ag at 2.68 and 2.88 Å", "S2": "1 S at 2.05 Å, 2 Pd at 2.33 and 3.25 Å and 1 Ag at 2.53 Å"}, "shortest_distances_of_other_pairs_Å": {"Ag–Pd": 3.86}, "lowest_mixture_of_other_formulas": [{"formula": "AgS2", "space_group": "Pa-3", "share_of_atoms": 0.5, "formation_energy_eV_per_atom": -0.08, "structure_is_by_analogy": true}, {"formula": "PdS2", "space_group": "Pbca", "share_of_atoms": 0.5, "formation_energy_eV_per_atom": -0.344, "structure_is_from": "the Materials Project"}], "energy_above_that_mixture_meV_per_atom": 82}, "structure": {"cell": {"a": 7.89, "b": 4.051, "c": 8.618, "beta": 119.47}, "sites": [["Ag", "2e", 0, 0.0692, 0.25], ["Pd", "2b", 0.5, 0.5, 0], ["S", "4g", 0.2255, 0.3962, 0.7228], ["S", "4g", 0.2961, 0.1564, 0.5523]], "relaxed_in": "r²SCAN", "before_relaxation": {"source": "a calculated one from the Alexandria database", "space_group": "P2/c", "cell": {"a": 7.962, "b": 4.117, "c": 8.625, "beta": 119.34}, "sites": [["Ag", "2e", 0, 0.0666, 0.25], ["Pd", "2b", 0.5, 0.5, 0], ["S", "4g", 0.2255, 0.3956, 0.7234], ["S", "4g", 0.2961, 0.1598, 0.5521]]}}, "notes_on_the_results": {"notes": ["Through its 6 S, Ag shares edges with 2 Ag and 4 Pd. Through its 6 S, Pd shares edges with 4 Ag and 2 Pd.", "The formation energy is relative to fcc Ag, fcc Pd (ferromagnetic in r²SCAN, unlike the real metal; the moments lower that metal by about 10 meV per Pd atom) and orthorhombic S₈.", "No lower state came from starting with parallel spins."]}, "run_times": {"relaxation_and_ground_state": ["The learned potential PET-MAD, first guess at the structure, which DFT may not use (12 atoms): 17 s on 4 vCPUs (AMD EPYC).", "r²SCAN single point, 2 runs (12 atoms): 18 s (48 k-points, spin-polarised) and 31 s (144 k-points, light settings) on 4 vCPUs (Intel Xeon).", "r²SCAN single point, 3 runs (12 atoms): from 7 s (144 k-points, spin-polarised, light settings) to 15 s (360 k-points) on 16 vCPUs, summing to 37 s.", "r²SCAN relaxation (12 atoms, 168 k-points, 7 steps): 29 s on 16 vCPUs (AMD EPYC).", "r²SCAN single point with band energies (12 atoms, 200 k-points, bands at 288 k-points): 23 s on 16 vCPUs (Intel Xeon).", "Together these used 28 vCPU-minutes."]}}